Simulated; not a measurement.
{"formula": "CsKNpS3", "space_group": "C2/c", "property": "band gap", "method": {"name": "HSE06, without phonons or spin–orbit coupling", "program": "dft", "known_error": "We have no test on such magnets, and in our tests on four magnetic dioxides of actinides HSE06 missed the measured gap by 0.3 eV on average."}, "notes": ["The least direct gap is taken within one spin.", "HSE06's band edges were sought on its k-mesh, at points where the ground state's bands lie at or near their edges, and where its own levels pointed to a narrower gap. So a place that symmetry doesn't fix is usually taken from those bands, and is only rough.", "Spin–orbit coupling, which is left out, splits a partly filled f shell, and may change this gap markedly.", "Coordinates of k are in the reciprocal axes of the conventional cell.", "The remaining notes are on the crystal's structure and ground state.", "A partly filled 5f shell has several states in r²SCAN, and a calculation can end in one that is up to 0.1 eV per atom above the lowest, with another gap and another ranking of the magnetic orders.", "The ground state's moments on neptunium are the spins alone, without the orbital moments that spin–orbit coupling brings. The real moments on neptunium, and their order, may be quite different, or they may vanish.", "r²SCAN puts the filled 5f levels of neptunium too high and the empty ones too low, so the real gap may be much wider than r²SCAN's.", "r²SCAN+rVV10 can choose the wrong magnetic order, or give one to a crystal that really has none."], "caution": "The crystal's structure or ground state is in some doubt; see the notes after the results.", "values": {"band_gap_eV": 2.2, "gap_type": "indirect", "valence_top_at": "near k = (0.58, 0, −0.35)", "conduction_bottom_at": "zone-boundary point k = (0, 1, 0)", "least_direct_gap_eV": 2.24, "least_direct_gap_at": "near k = (0.58, 0, −0.35)", "band_gap_with_spin_orbit_eV": null}, "structure": {"cell": {"a": 7.491, "b": 15.231, "c": 7.275, "beta": 102.09}, "sites": [["Cs", "4e", 0, 0.2529, 0.25], ["K", "4e", 0, 0.581, 0.25], ["Np", "4e", 0, 0.9453, 0.25], ["S", "4e", 0, 0.78, 0.25], ["S", "8f", 0.2194, 0.0438, 0.5052]], "relaxed_in": "r²SCAN+rVV10", "starting_structure": "a calculated one from the Alexandria database"}, "ground_state": {"method": "r²SCAN+rVV10", "program": "dft", "energy_above_hull_meV_per_atom": 96, "band_gap_eV": 0.89, "band_gap_with_spin_orbit_eV": 0.83, "magnetic_order": "ferromagnetic", "kind_of_order_is_decided_in_this_method": false}, "notes_on_the_results": {"notes": ["Both edges belong to the majority spin.", "HSE06 with spin–orbit coupling isn't set up here for magnets. The change that the coupling makes in r²SCAN+rVV10 would leave a gap of 2.14 eV, but what it does to this partly filled shell there needn't hold in HSE06.", "The remaining notes are on the crystal's structure and ground state.", "The magnetic order is undecided, since the lowest states are too close to rank with confidence.", "The gap depends on the order: in r²SCAN+rVV10 and on the same k-points, another state, with opposed spins and no net moment, has a gap that is 0.05 eV wider."]}, "run_times": {"this_property": ["HSE06 single point with band energies, 2 runs (12 atoms, 3×3×3 k-mesh, bands at 8 k-points, spin-polarised): 8.1 to 9.5 min each on 16 vCPUs.", "PBEsol+U single point, 2 runs (12 atoms, 6 k-points, spin-polarised): 12 to 33 s each on 4 vCPUs (Intel Xeon).", "PBEsol+U search for the lowest filling of the orbitals (12 atoms, 6 k-points, spin-polarised, light settings): 73 s on 4 vCPUs (Intel Xeon).", "Together these used 4.8 vCPU-hours."]}}